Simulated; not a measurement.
{"fragment": "Ru(CH3NC(CH3)NCH2)(Me-amd)(CO)2", "formula": "RuC10H17N4O2", "abbreviations": {"Me-amd": "N,N'-dimethylacetamidinate, C4H9N2"}, "face": "Ru(10-11)", "about": "Part of a network of reactions for the thermal atomic layer deposition of Ru on itself. The slab was cut from the crystal at rev-vdW-DF2's lattice (a = 2.711, c = 4.276 Å), and is 6.5 Å thick, with its lowest 50% of atoms held. In rev-vdW-DF2 its surface energy is 10% above that of the lowest face that was tried, (0001). In rev-vdW-DF2's tests of this slab with Cl, CO and an adatom, a finer k-mesh than the energies' moved an energy of adsorption by up to 0.02 eV (1.0%), a wider cell (where the site was the same) by 0.008 eV (0.4%), and more held layers by 0.09 eV (4.8%), where the percentages are of those energies' mean size.", "method": "Plane-wave PAW DFT. rev-vdW-DF2 made the structures and vibrations, from starts that learned potentials proposed, and r²SCAN+rVV10, optB88-vdW and RPBE are single points on those structures. optB88-vdW is close kin to rev-vdW-DF2, so their agreement shows little, and RPBE has no dispersion, so it binds large fragments too weakly. A star marks what is adsorbed. Each fragment is alone in its cell on a clean face, where a film that grows is crowded and rough. Energies are electronic, with no zero-point energy unless they say so. The slab is Ru96, with its lowest 48 atoms held, in a cell of 1.59 nm² by 25 Å, with a dipole correction. Its k-mesh is 2×2 shifted for structures and 2×2 shifted for energies, which are extrapolated from a Gaussian smearing of 0.2 eV. Each energy had a search for lower electronic states. rev-vdW-DF2's also tested for a magnet, and the other methods have spin only where it found one. Free molecules and solids were relaxed in rev-vdW-DF2 too, in cells and meshes of their own, and each method has one cutoff for them and the slab. Atoms count as bonded within 1.22 times the sum of their covalent radii plus 0.1 Å, and hollows of different stacking aren't told apart. Wavenumbers are with the slab held still, so by the reduced mass the stretch of a bond to one of its atoms is too low, by up to about half where that atom is much the lighter.", "search": "The learned potential PET-MAD relaxed 112 starts, which were made by docking it at random sites. It then tried 96 changes to the lowest. Another learned potential relaxed 144 more starts. DFT relaxed 4 of the proposed structures.", "known_errors": ["Against 9 binding energies of H, O and small molecules on Ru, Rh and Ir, derived from measurements, the mean absolute error was 0.33 eV (29% of the mean size) in rev-vdW-DF2, 0.49 (43%) in r²SCAN+rVV10, 0.33 (29%) in optB88-vdW and 0.29 (25%) in RPBE. In rev-vdW-DF2, all of them were too strong. RPBE's error is mostly that of NH₃ and two alkanes, which it binds too weakly or not at all. In rev-vdW-DF2, 7 differences between them of over 0.2 eV (0.61 on average) were 25% off, and 100% had the right sign. So rev-vdW-DF2 missed our pass mark (0.2 eV and 25%, with differences under 50% off and 85% right in sign). Trends between faces are barely tested. No measured case had a halogen, a precursor or a large ligand, or was on Mo or a compound.", "In all 26 whole reactions that were checked against tabulated enthalpies (of metal halides, carbonyls and RuO₄), all four methods put the way from the gaseous precursor to the film too far uphill, by a mean 1.6 to 1.9 eV a molecule (47% to 57% of the mean size). Their spread doesn't show this error, and how it's shared among the steps is unknown.", "A random 75 early fragments were searched again, about three times as hard and from another seed. In rev-vdW-DF2 that found a state over 0.1 eV lower (3% of a mean formation energy) in 6 of them, by at most 0.8 eV. The larger ones among them had had about 50 to 65 starts on PET-MAD, where later ones have 112."], "first_starts_that_became_something_else_on_PET-MAD": {"Ru(CH3NC(CH3)NCH2)(Me-amd)(CO)* + CO*": 21, "Ru(Me-amd)(CO)2* + CH3NC(CH3)NCH2*": 4, "Ru(CH3NC(CH3)NCH2)(Me-amd)(OCCO)*": 3, "Ru(CH3NC(CH3)NCH)(Me-amd)(CO)2* + H*": 3, "others": 12}, "formation_energy_eV": {"reaction": "Ru(solid) + 10 CH4(g) + 4 NH3(g) + 2 H2O(g) → Ru(CH3NC(CH3)NCH2)(Me-amd)(CO)2* + 19.5 H2(g)", "rev-vdW-DF2": 7.84, "r²SCAN+rVV10": 8.85, "optB88-vdW": 7.66, "RPBE": 14.23, "range": "6.57 eV, 68% of their mean size (1.19 eV without RPBE)", "signs": "agree"}, "in_rev-vdW-DF2": {"bonded": "Ru to 4 Ru; C to 1 Ru (×4); N to 1 Ru (×2); N to 2 Ru (×2)", "bonds_to_the_slab_Å": {"Ru1–Ru(s)": [2.79, 2.8, 2.84, 2.91], "C2–Ru(s)": [2.13], "N5–Ru(s)": [2.06], "C6–Ru(s)": [2.2], "N11–Ru(s)": [2.08, 2.18], "N20–Ru(s)": [2.09, 2.23], "C21–Ru(s)": [2.23], "N26–Ru(s)": [2.1], "C33–Ru(s)": [2.01]}, "own_bonds_Å": {"Ru1–N5": 2.11, "C2–N5": 1.45, "N5–C6": 1.47, "C6–C7": 1.53, "C6–N11": 1.47, "N11–C12": 1.48, "C16–N20": 1.48, "N20–C21": 1.44, "C21–C22": 1.52, "Ru1–N26": 2.08, "C21–N26": 1.4, "N26–C27": 1.47, "Ru1–C31": 1.87, "C31–O32": 1.17, "Ru1–C33": 1.97, "C33–O34": 1.24}, "bader_charge_e": -1.5, "bader_charges_e": {"Ru1": 0.74, "C2": 0.11, "N5": -0.96, "C6": 0.47, "C7": 0.02, "N11": -0.96, "C12": 0.3, "C16": 0.3, "N20": -0.96, "C21": 0.6, "C22": 0.0, "N26": -1.0, "C27": 0.31, "C31": 0.86, "O32": -1.12, "C33": 0.55, "O34": -1.11}, "work_function_eV": {"clean": 5.2, "with_it": 4.37}, "d_band_centre_of_the_bonded_atoms_when_clean_eV": -1.38, "largest_move_of_a_slab_atom_Å": 0.29, "wavenumbers_cm-1": "50 57 73 98 111 122 125 135 151 153 168 188 203 220 223 237 243 257 273 290 299 304 311 334 348 363 380 388 390 419 424 429 447 454 463 475 479 494 504 530 549 581 593 594 643 723 742 850 908 961 988 997 999 1001 1043 1047 1067 1072 1072 1074 1080 1109 1120 1138 1173 1194 1262 1335 1345 1372 1377 1378 1384 1399 1400 1407 1415 1423 1429 1433 1439 1452 1462 1480 1921 2797 2882 2897 2898 2902 2913 2940 2954 2980 2986 2992 3002 3006 3024 3030 3061 3087", "poses_and_their_eV_above_it_on_the_structures_mesh": [["Ru to 4 Ru; C to 1 Ru (×4); N to 1 Ru (×2); N to 2 Ru (×2)", 0.0], ["Ru to 4 Ru; C to 1 Ru (×3); N to 1 Ru (×3); N to 2 Ru", 0.01], ["Ru to 4 Ru; C to 2 Ru; N to 1 Ru (×4); C to 1 Ru (×2)", 0.05], ["Ru to 4 Ru; C to 1 Ru (×3); N to 2 Ru; N to 1 Ru (×3)", 0.32]], "structure_Å": "Ru1 0.00 0.00 1.98; C2 0.80 -3.01 1.85; H3 0.66 -3.80 2.61; H4 1.72 -2.46 2.14; N5 -0.30 -2.08 1.71; C6 -1.65 -2.65 1.72; C7 -1.88 -3.67 2.83; H8 -1.69 -3.23 3.83; H9 -1.23 -4.54 2.69; H10 -2.91 -4.05 2.79; N11 -2.66 -1.58 1.63; C12 -3.40 -1.32 2.89; H13 -4.22 -0.64 2.68; H14 -2.72 -0.88 3.64; H15 -3.84 -2.25 3.29; C16 -3.74 1.84 2.63; H17 -3.40 1.44 3.61; H18 -4.58 1.24 2.25; H19 -4.11 2.86 2.77; N20 -2.63 1.79 1.65; C21 -1.51 2.63 1.99; C22 -1.82 3.93 2.71; H23 -1.91 3.74 3.79; H24 -1.03 4.68 2.56; H25 -2.76 4.36 2.34; N26 -0.26 2.05 2.21; C27 0.74 2.82 2.98; H28 1.71 2.33 2.88; H29 0.83 3.85 2.61; H30 0.45 2.84 4.04; C31 0.09 -0.30 3.82; O32 0.18 -0.51 4.97; C33 1.94 0.07 1.64; O34 3.04 -0.02 2.19; Ru(s) -0.17 -1.60 -0.30; Ru(s) 1.63 0.48 -0.30; Ru(s) -0.37 2.20 0.12; Ru(s) -2.23 0.08 0.28; Ru(s) 0.75 -4.12 0.03; Ru(s) -1.88 -3.67 -0.21; Ru(s) -3.95 -2.04 0.07; Ru(s) -3.02 2.51 -0.27"}, "run_times": ["a search for a fragment's poses with the learned potential PET-MAD (130 atoms): 1,591 s on 16 vCPUs (AMD EPYC).", "relaxations with a learned potential, and not DFT (130 atoms): 44 s on one shared H100.", "rev-vdW-DF2 relaxation of a slab, 5 runs (96 to 130 atoms): 107 to 690 s each on 16 vCPUs (AMD EPYC, Intel Xeon).", "rev-vdW-DF2 single point on a slab, with a search for lower electronic states, 4 runs (96 to 130 atoms): 45 to 1,777 s each on 16 vCPUs (AMD EPYC, Intel Xeon).", "r²SCAN+rVV10 single point on a slab, with a search for lower electronic states, 2 runs (96 to 130 atoms): 422 to 897 s each on 16 vCPUs (Intel Xeon).", "optB88-vdW single point on a slab, with a search for lower electronic states, 2 runs (96 to 130 atoms): 58 to 126 s each on 16 vCPUs (AMD EPYC, Intel Xeon).", "RPBE single point on a slab, with a search for lower electronic states, 2 runs (96 to 130 atoms): 39 to 82 s each on 16 vCPUs (AMD EPYC, Intel Xeon).", "rev-vdW-DF2 force constants of an adsorbate by finite differences in the DFT code, 6 runs (130 atoms): 1,058 to 4,730 s each on 16 vCPUs (AMD EPYC, Intel Xeon)."]}